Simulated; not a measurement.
{"formula": "YFe2Br8", "space_group": "Cm", "property": "effective masses", "method": {"name": "r²SCAN+U+rVV10 without spin–orbit coupling or phonons, as the bare bands' conductivity masses, averaged over each edge's carriers at 300 K", "program": "The DFT code and BoltzTraP2 26.3.1"}, "notes": ["A carrier's mass is the harmonic mean over directions.", "The distance to the next band is the least at one k-point, among the states within 0.1 eV of the edge.", "The moments are held in their order, which a real crystal may have lost at 300 K. Another order, even of nearly the same energy, can halve or double a heavy mass.", "Values are capped at 50 mₑ. A heavier mass is only rough, and the interpolation's noise can make it far too light.", "These masses can depend strongly on the U, and with the same U two codes differed by a quarter in one of our tests. Real carriers in such a crystal may hop as small polarons, which are left out.", "The remaining notes are on the crystal's structure and ground state.", "In our tests on five chlorides and bromides, the gap in r²SCAN with a U was up to 1.5 eV too narrow.", "r²SCAN+U+rVV10 can choose the wrong magnetic order, or give one to a crystal that really has none.", "With a U, an order of the d orbitals can distort a crystal far more than it really does."], "caution": "Some of these results are doubtful; see the notes after them.", "structure": {"cell": {"a": 13.752, "b": 7.873, "c": 6.467, "beta": 92.94}, "sites": [["Y", "2a", 0, 0, 0], ["Fe", "2a", 0.1755, 0, 0.6439], ["Fe", "2a", 0.815, 0, 0.3948], ["Br", "2a", 0.1654, 0, 0.2591], ["Br", "2a", 0.3377, 0, 0.77], ["Br", "2a", 0.6564, 0, 0.2707], ["Br", "2a", 0.8158, 0, 0.7635], ["Br", "4b", 0.0747, 0.2464, 0.76], ["Br", "4b", 0.4039, 0.2649, 0.2635]], "relaxed_in": "r²SCAN+U+rVV10 (U = 2.5 eV on Fe)", "starting_structure": "a calculated one from the Alexandria database"}, "values": {"electron_mass_mₑ": 22, "electron_masses_by_direction_mₑ": {"along b": 14, "along c": 16, "normal to the bc plane": "over 50"}, "electron_density_of_states_mass_mₑ": 12, "effective_density_of_conduction_states_at_300_K_per_cm3": 1.1e+21, "distance_to_the_next_conduction_band_of_its_spin_eV": 0.0, "hole_mass_mₑ": 24, "hole_masses_by_direction_mₑ": {"along c": 12, "along b": 23, "normal to the bc plane": "over 50"}, "hole_density_of_states_mass_mₑ": 9.9, "effective_density_of_valence_states_at_300_K_per_cm3": 7.8e+20, "distance_to_the_next_valence_band_of_its_spin_eV": 0.11}, "ground_state": {"method": "r²SCAN+U+rVV10", "program": "dft", "energy_above_hull_meV_per_atom": 88, "magnetic_order": "antiferromagnetic"}, "notes_on_the_results": {"notes": ["Electrons: 14.0 mₑ along b, 15.5 along c and 660 normal to the bc plane, with a harmonic mean of 21.8. Their density-of-states mass, with all bands and valleys, is 12.3 mₑ. At the edge's own wavevector, the next band of its spin lies 0.09 eV higher. Among the states within 0.1 eV of the edge, that vertical distance falls to zero.", "Holes: 12.1 mₑ along c, 22.7 along b and 1300 normal to the bc plane, with a harmonic mean of 23.6. Their density-of-states mass, with all bands and valleys, is 9.88 mₑ. At the edge's own wavevector, the next band of its spin lies 0.43 eV lower. Among the states within 0.1 eV of the edge, that vertical distance falls to about 0.11 eV.", "The magnetic cell is twice as large as the crystal's primitive cell. That folds the bands, so the next band can be the same one, brought from another wavevector.", "The remaining notes are on the crystal's structure and ground state.", "The crystal's relaxation began in space group C2/m with 11 atoms in the primitive cell, and didn't keep that symmetry."], "on_the_method": {"known_error": "We have no test on magnets or on bands as narrow as its electrons' and holes', whose masses depend strongly on the functional and the U, and whose real carriers often hop as small polarons."}}, "run_times": {"this_property": ["r²SCAN+U+rVV10 single point with band energies, 4 runs (22 atoms, 60 k-points, spin-polarised): from 47 s (bands at 28 k-points) to 6.7 min (bands at 320 k-points) on 16 vCPUs (Intel Xeon), summing to 17 min.", "BoltzTraP2, band interpolation and Boltzmann transport (22 atoms, 18 bands, 142 irreducible k-points): 6 s on 4 vCPUs (AMD EPYC).", "Together these used 4.6 vCPU-hours."]}}